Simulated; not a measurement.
{"step": "CHCC* → CCC* + H*", "face": "TaSi₂(10-12)", "about": "Part of a network of reactions for the thermal atomic layer deposition of TaSi2 on itself. The slab was cut from the crystal at rev-vdW-DF2's lattice (a = 4.800, c = 6.586 Å), and is 7.6 Å thick, with its lowest 52% of atoms held and Si outermost. In rev-vdW-DF2 it had the lowest surface energy of 24 endings of 6 low-index faces that aren't polar, each in its smallest cell, at chemical potentials midway between those of the film's equilibria with its two neighbouring solids. In rev-vdW-DF2's tests of this slab with Cl, CO and an adatom, a finer k-mesh than the energies' moved an energy of adsorption by up to 0.009 eV (0.6%), a wider cell (where the site was the same) by 0.01 eV (0.7%), and more held layers by 0.06 eV (3.8%), where the percentages are of those energies' mean size.", "method": "Plane-wave PAW DFT in our DFT code. rev-vdW-DF2 made the structures and vibrations, from starts that learned potentials proposed, and r²SCAN+rVV10, optB88-vdW and RPBE are single points on those structures. optB88-vdW is close kin to rev-vdW-DF2, so their agreement shows little, and RPBE has no dispersion, so it binds large fragments too weakly. A star marks what is adsorbed. Each fragment is alone in its cell on a clean face, where a film that grows is crowded and rough. Energies are electronic, with no zero-point energy unless they say so. The slab is Ta27Si60, with its lowest 45 atoms held, in a cell of 1.53 nm² by 22.5 Å, with a dipole correction. Its k-mesh is 2×2 shifted for structures and 3×3 shifted for energies, which are extrapolated from a Gaussian smearing of 0.2 eV. Each energy had a search for lower electronic states. rev-vdW-DF2's also tested for a magnet, and the other methods have spin only where it found one. Wavenumbers are with the slab held still, so by the reduced mass the stretch of a bond to one of its atoms is too low, by up to about half where that atom is much the lighter. Reactants and products are each at their lowest found, and apart, from runs that aren't among those timed here. Atoms count as bonded within 1.22 times the sum of their covalent radii plus 0.1 Å, and hollows of different stacking aren't told apart.", "search": "The learned potential PET-MAD began 18 scans and 40 guesses with the bonds half made, and refined the lowest, which it also tried at 24 other places. Another learned potential climbed from 32 copies of the lowest tops. DFT tried 4 of the lowest paths, and a lower one may exist. Moves between sites and conformers are taken to be faster than the step. One calculator jumped between all these structures, which is the likely cause of any warning on its trajectory's energy.", "known_errors": ["Against 15 barriers of small molecules on Ru, Rh, Ir and NiAl, derived from measurements (three are those of functionals that match molecular beams, one of them RPBE), the mean absolute error was 0.41 eV (46% of the mean size) in rev-vdW-DF2, 0.50 (55%) in r²SCAN+rVV10, 0.35 (39%) in optB88-vdW and 0.16 (18%) in RPBE. On average rev-vdW-DF2 put the 7 from the gas 0.56 eV (77%) too low, the 5 splittings on the surface 0.29 eV (31%) too low and the 3 recombinations 0.28 eV (22%) too high. In rev-vdW-DF2, 29 differences between them of over 0.2 eV (0.87 on average) were 58% off, and 86% had the right sign. So rev-vdW-DF2 missed our pass mark (0.2 eV and 25%, with differences under 50% off and 85% right in sign). RPBE met it. Trends between faces are barely tested. No measured case had a halogen, a precursor or a large ligand, or was on Mo or a silicide.", "A random 162 steps were searched again on PET-MAD alone, about three times as hard and from another seed. In rev-vdW-DF2 its top was over 0.1 eV lower (about 14% of a typical barrier) in 24, and that much higher in 11. Only 10 of the lower ones were converged saddles that lead to the products, and those were at most 0.5 eV lower.", "As a test of the program alone, VASP made r²SCAN+rVV10 single points on the same structures for 1099 steps of smaller fragments without spin. Its barriers differed from our DFT code's by a mean 0.004 eV (0.6% of their mean size), and by at most 0.03."], "outcome": "The top is a saddle that was converged on DFT's forces, with a negative curvature along its mode. DFT relaxations from its two sides gave the structures before and after it. Those could stop at 0.05 eV/Å, so either may be a shelf and no true minimum.", "top_above_the_reactants_eV": {"rev-vdW-DF2": 1.25, "r²SCAN+rVV10": 1.37, "optB88-vdW": 1.28, "RPBE": 1.32, "range": "0.12 eV, 9% of their mean size (0.12 eV without RPBE)"}, "reaction_energy_eV": {"rev-vdW-DF2": 0.33, "r²SCAN+rVV10": 0.27, "optB88-vdW": 0.32, "RPBE": 0.39, "range": "0.12 eV, 37% of their mean size (0.06 eV without RPBE)", "signs": "agree"}, "rates": {"about": "By transition-state theory, at kT/h over the highest in free energy of the top and the two sides, with no tunnelling, diffusion or count of equivalent paths. Where two fragments meet, a constant is per site, and is to be multiplied by both coverages. The adsorbate's atoms vibrate harmonically on a rigid slab, with imaginary modes and those under 50 cm⁻¹ raised to that, which understates the entropy of what is loosely bound.", "°C": [200, 300, 400], "forward": {"rev-vdW-DF2_zero_point_change_to_the_top_eV": -0.17, "rev-vdW-DF2_prefactor_over_the_top_at_300_°C_per_s": "6.7e+12", "log10_rate_constant_per_s": {"rev-vdW-DF2": [1.2, 3.3, 4.7], "r²SCAN+rVV10": [-0.1, 2.2, 3.9], "optB88-vdW": [0.9, 3.0, 4.5], "RPBE": [0.5, 2.7, 4.3], "range": [1.3, 1.1, 0.8], "range_without_RPBE": [1.3, 1.1, 0.8]}}, "backward": {"rev-vdW-DF2_zero_point_change_to_the_top_eV": -0.06, "rev-vdW-DF2_prefactor_over_the_top_at_300_°C_per_s": "9.1e+12", "log10_rate_constant_per_s": {"rev-vdW-DF2": [3.7, 5.3, 6.5], "r²SCAN+rVV10": [1.8, 3.8, 5.2], "optB88-vdW": [3.2, 5.0, 6.2], "RPBE": [3.6, 5.2, 6.4], "range": [1.9, 1.5, 1.3], "range_without_RPBE": [1.9, 1.5, 1.3]}}}, "in_rev-vdW-DF2": {"apart": {"CHCC*": "C to 1 Si and 2 Ta; C to 2 Ta; C to 1 Si and 1 Ta", "CCC*": "C to 2 Si and 1 Ta; C to 1 Ta; C to 1 Si and 2 Ta", "H*": "H to 1 Si and 1 Ta"}, "along_the_path": {"before": {"eV_against_the_top_on_the_structures_mesh": -0.59, "parting_C3–H4_Å": 1.15, "bonded": "C to 2 Si and 1 Ta; C to 2 Ta; C to 1 Si and 2 Ta; H to 1 Ta"}, "top": {"eV_against_the_top_on_the_structures_mesh": 0.0, "parting_C3–H4_Å": 1.7, "bonded": "C to 2 Si and 1 Ta; C to 2 Ta; C to 1 Si and 2 Ta; H to 1 Ta"}, "after": {"eV_against_the_top_on_the_structures_mesh": -0.66, "parting_C3–H4_Å": 2.58, "bonded": "C to 2 Si and 1 Ta; C to 1 Ta; C to 1 Si and 2 Ta; H to 2 Ta"}}, "at_the_top": {"bonds_to_the_slab_Å": {"C1–Si(s)": [1.88, 1.98], "C1–Ta(s)": [2.31], "C2–Ta(s)": [2.28, 2.51], "C3–Si(s)": [1.87], "C3–Ta(s)": [2.3, 2.43], "H4–Ta(s)": [1.88]}, "own_bonds_Å": {"C1–C2": 1.42, "C2–C3": 1.36}, "bader_charge_e": -2.94, "bader_charges_e": {"C1": -1.4, "C2": -0.38, "C3": -0.98, "H4": -0.18}, "work_function_eV": {"clean": 4.94, "with_it": 4.84}, "d_band_centre_of_the_bonded_atoms_when_clean_eV": 0.59, "largest_move_of_a_slab_atom_Å": 1.06, "wavenumbers_cm-1": "1023i 273 372 412 443 480 527 592 629 1026 1429 1493", "structure_Å": "C1 0.00 0.00 0.23; C2 0.83 -1.15 0.27; C3 0.68 -2.50 0.15; H4 2.06 -3.49 0.22; Ta(s) -0.37 -1.28 -1.66; Si(s) 0.59 1.57 -0.62; Si(s) -1.98 0.03 0.16; Ta(s) 2.59 -2.28 -1.11; Si(s) -0.71 -3.71 -0.09"}}, "notes_on_the_results": {"doubts": ["CHCC* moves an atom of the slab by 1.01 Å, so it doesn't simply lie on the face as that was cut.", "CCC* moves an atom of the slab by 0.9 Å, so it doesn't simply lie on the face as that was cut.", "The top moves an atom of the slab by 1.06 Å, so it doesn't simply lie on the face as that was cut."]}, "run_times": ["a search for a fragment's poses with the learned potential PET-MAD (91 atoms): 431 s on 16 vCPUs (AMD EPYC).", "a search for a step's saddles with the learned potential PET-MAD (91 atoms): 400 s on 16 vCPUs (AMD EPYC).", "rev-vdW-DF2 search for a saddle and its ends in our DFT code, with the learned potential PET-MAD choosing the steps, 2 runs (91 atoms): 796 to 948 s each on 16 vCPUs (AMD EPYC, Intel Xeon).", "rev-vdW-DF2 relaxation of a slab in our DFT code (87 atoms): 36 s on 16 vCPUs (AMD EPYC).", "rev-vdW-DF2 single point on a slab in our DFT code, with a search for lower electronic states, 3 runs (87 to 91 atoms): 24 to 279 s each on 16 vCPUs (AMD EPYC).", "r²SCAN+rVV10 single point on a slab in our DFT code, with a search for lower electronic states, 2 runs (87 to 91 atoms): 109 to 172 s each on 16 vCPUs (AMD EPYC).", "optB88-vdW single point on a slab in our DFT code, with a search for lower electronic states, 2 runs (87 to 91 atoms): 45 to 231 s each on 16 vCPUs (AMD EPYC, Intel Xeon).", "RPBE single point on a slab in our DFT code, with a search for lower electronic states, 2 runs (87 to 91 atoms): 39 to 154 s each on 16 vCPUs (AMD EPYC, Intel Xeon).", "searches for saddles and their ends with a learned potential, and not DFT (91 atoms): 6 s on one shared H100.", "rev-vdW-DF2 force constants of an adsorbate by finite differences in our DFT code (91 atoms): 483 s on 16 vCPUs (AMD EPYC)."]}